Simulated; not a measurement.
{"material": "AuPb₂", "family": "alloyed compounds of solder joints and wire bonds", "design": {"compound": "AuPb2", "pad_additive": "none", "pad_percent": 50, "solder_additive": "none", "solder_percent": 50}, "formula": "AuPb2", "started_from": "a measured structure of the plain compound (Wyckoff, Crystal Structures, volume 1, 1963; Crystallography Open Database 9009123)", "space_group_of_that_start": "I4/mcm", "method": "r²SCAN, at 0 K, with the cell and atoms relaxed and without spin–orbit coupling", "check_against_measurements": {"summary": "For plain compounds the change of volume passed its check against diffraction, where differences between two missed by 1.6 percentage points (root mean square, 106 crystals), or 2.1 for those of Fe and Co (19). So did an additive's effect on it in alloys without Fe or Co, missing by 0.8 in 10 series. The heat was compared with calorimetry on 52 crystals, and on 11 additions, whose effects it missed by 3.7 kJ for each mole of atoms, against a bar of 2.5, and the energy above rivals is unchecked.", "properties": {"change of volume": {"bar": "missed, with an error in an additive's effect of 1.01 percentage points in alloys with Fe or Co, the only ones that missed, against a bar of 1 and 1.7 for predicting no change", "least_change_taken_as_resolved": "2.2 percentage points"}, "heat of reaction": {"bar": "missed, with an error in a change of 11 kJ for each mole of atoms, against a bar of 8 and 27 for predicting no change", "least_change_taken_as_resolved": "11.1 kJ/mol of atoms"}}}, "warnings": "The compound is in the lowest of the ordered structures that were tried, which isn't always the one that is known, and it may form only when hot or under pressure. Most measured compounds of Cu, Ni, Fe and Co give out more heat than is calculated, so a positive heat needn't mean that one doesn't form. The rivals are the elements and a list of binary compounds, calculated in the same way, with no solid solutions or ternary compounds. Phonons aren't tested.", "volume_change_on_forming_from_the_solid_elements_percent": -1.48, "heat_of_formation_kJ_per_mole_of_atoms": -7.87, "energy_above_its_rivals_kJ_per_mole_of_atoms": -1.84, "rivals_lowest_mixture_by_shares_of_the_atoms": {"Au2Pb": 0.2, "AuPb3": 0.8}, "largest_move_of_an_atom_on_relaxing_angstrom": 0.07, "largest_strain_of_the_cells_shape_percent": 0.4, "passes_the_test_of_stability": true, "test_of_stability": "On relaxing, no atom moves by over 0.6 Å and the cell's shape strains by at most 12%. The crystal also lies at most 5 kJ for each mole of atoms above its rivals, or, if the compound without additives already lies above its own rivals, at most 5 kJ more than that.", "volume_cubic_angstrom_per_atom": 26.225, "density_g_per_cm3": 12.904, "structure_before_relaxing": {"cell_angstrom": [[-3.655, 3.655, 2.822], [3.655, -3.655, 2.822], [3.655, 3.655, -2.822]], "symbols": ["Au", "Au", "Pb", "Pb", "Pb", "Pb"], "fractional_positions": [[0.25, 0.25, 0.0], [0.75, 0.75, 0.0], [0.667, 0.167, 0.834], [0.333, 0.833, 0.166], [0.167, 0.333, 0.5], [0.833, 0.667, 0.5]]}, "structure_after_relaxing": {"cell_angstrom": [[-3.7006, 3.7006, 2.8725], [3.7006, -3.7006, 2.8725], [3.7006, 3.7006, -2.8725]], "symbols": ["Au", "Au", "Pb", "Pb", "Pb", "Pb"], "fractional_positions": [[0.25, 0.25, 0.0], [0.75, 0.75, 0.0], [0.6603, 0.1603, 0.8206], [0.3397, 0.8397, 0.1794], [0.1603, 0.3397, 0.5], [0.8397, 0.6603, 0.5]]}, "unused_percentage": "Where the design's additive is \"none\", nothing is added, and the percentage beside it has no effect.", "run_times": ["r²SCAN relaxation of the cell (6 atoms): 75 s on 4 vCPUs (AMD EPYC).", "r²SCAN relaxation of the cell (6 atoms): 33 s on 16 vCPUs (AMD EPYC).", "r²SCAN bands in the DFT code (6 atoms): 70 s on 16 vCPUs (Intel Xeon)."]}